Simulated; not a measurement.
{"formula": "Sc2O3", "space_group": "Ia-3", "property": "quasiparticle band gap", "method": {"name": "G₀W₀ from r²SCAN, without phonons or spin–orbit coupling", "program": "our DFT code", "known_error": "In our tests on 25 oxides such as SnO₂, CaO and LaAlO₃, G₀W₀ from r²SCAN missed 12 measured band gaps by 0.4 eV on average, either way, and lay 0.3 above 13 edges of absorption."}, "notes": ["Excitons absorb light below this gap: by some tens of meV in a covalent semiconductor, by up to several tenths of an eV in an oxide, and by 1 to 4 eV where molecular ions or separate groups, such as NO₂⁻ or VO₄³⁻, hold them.", "Our DFT code gives the quasiparticle levels, and our own scripts extrapolate them in plane waves and k-points and interpolate them onto a denser mesh of k-points."], "caution": "Some of these results are doubtful; see the notes after them.", "values": {"band_gap_eV": 6.51, "gap_type": "direct, or nearly so", "valence_top_at": "Γ", "conduction_bottom_at": "Γ", "least_direct_gap_eV": 6.51, "numerical_error_eV": 0.08, "quasiparticle_weight_at_valence_top": 0.77, "quasiparticle_weight_at_conduction_bottom": 0.8, "gap_between_the_same_states_in_r²SCAN_eV": 4.44, "gap_between_the_same_states_with_bare_exchange_eV": 16.1}, "measured": ["Measured: band gap 6.0 eV (cubic).", "Measured: band gap 5.7 eV.", "Measured: band gap 6.0 eV (approximate).", "Measured: optical gap 5.65 eV (polycrystal, Tauc analysis of the UV absorption edge)."], "structure": {"cell": {"a": 9.836}, "sites": [["Sc", "8a", 0, 0, 0], ["Sc", "24d", 0.2859, 0, 0.25], ["O", "48e", 0.0955, 0.1415, 0.6311]], "relaxed_in": "r²SCAN", "starting_structure": "a measured one from the Crystallography Open Database"}, "ground_state": {"method": "r²SCAN", "program": "our DFT code", "energy_above_hull_meV_per_atom": 0, "band_gap_eV": 4.44, "magnetic_order": "none"}, "notes_on_the_results": {"notes": ["Other k-points, in another valley or along a flat band, lie so near an edge in energy that whether the gap is direct is too close to tell.", "On 16 k-points, with the screening and the empty bands cut off at 100 eV, G₀W₀'s gap is an unconverged 6.21 eV. Extrapolating the mesh, from 8 and 16 points, changes that by 0.00 eV. Extrapolating the basis, by runs with harder PAW files and cutoffs of up to 260 eV on a coarser mesh, and by a remainder that is fitted to higher cutoffs in small cells, changes it by +0.30 eV. The numerical error is about ±0.08 eV, mostly from the basis.", "The remaining notes are on the crystal's structure and ground state.", "Only estimates put some other structures of this formula higher, so one may still be lower. They rest partly on a stored DFT result in ABINIT's r²SCAN, shifted by a fit to the scale of our DFT code's r²SCAN, and partly on a structure that a learned potential relaxed, and DFT didn't."]}, "run_times": {"this_property": ["Our DFT code, G₀W₀@r²SCAN quasiparticle energies with their ground state, 3 runs (40 atoms): from 3.5 min (1 k-point, 2,450 bands, 165 eV screening cutoff) to 14 min (16 k-points, 1,240 bands, 100 eV screening cutoff) on 16 vCPUs, summing to 29 min.", "Our DFT code, G₀W₀@r²SCAN quasiparticle energies with their ground state, 2 runs (40 atoms, 1 k-point): 1.7 min (1,240 bands, 100 eV screening cutoff) and 3.6 min (1,322 bands, 105 eV screening cutoff) on 4 vCPUs (AMD EPYC).", "Our DFT code, G₀W₀@r²SCAN quasiparticle energies with their ground state (40 atoms, 1 k-point, 4,689 bands, 260 eV screening cutoff): 7.9 min on 60 vCPUs (AMD EPYC).", "Our DFT code, r²SCAN single point with band energies (40 atoms, 3×3×3 k-mesh, bands at 1 k-point): 9 s on 4 vCPUs (AMD EPYC).", "Together these used 16 vCPU-hours."]}}